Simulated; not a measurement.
{"formula": "Ca2P2S6", "space_group": "C2/m", "property": "electric field gradients and quadrupole couplings", "method": {"name": "r²SCAN+rVV10", "program": "dft", "known_error": "In our tests on 74 crystals, 83 quadrupole couplings of various elements lay typically 10% from the measured ones, and within 25% four times in five, though small ones can be far off."}, "notes": ["The gradients are for atoms at rest. Vzz is the tensor's principal value of largest size. A coupling is the size of eQVzz/h, for the isotope's tabulated quadrupole moment Q (Stone, IAEA, INDC(NDS)-0833, 2021). A site's number counts its element's sites in the structure's order.", "The remaining notes are on the crystal's structure and ground state.", "The gap in r²SCAN+rVV10 is typically 20 to 30% too narrow, by our tests."], "caution": "Some of these results are doubtful; see the notes after them.", "structure": {"cell": {"a": 6.519, "b": 11.297, "c": 6.905, "beta": 107.71}, "sites": [["Ca", "4g", 0, 0.1672, 0], ["P", "4i", 0.4458, 0, 0.8314], ["S", "4i", 0.2813, 0, 0.2529], ["S", "8j", 0.2317, 0.3505, 0.2567]], "relaxed_in": "r²SCAN+rVV10", "starting_structure": "a calculated one from the Open Quantum Materials Database"}, "values": {"sites": {"Ca": {"Vzz_1e21_V_per_m2": -0.25, "asymmetry": 0.9, "isotope": "43Ca", "quadrupole_coupling_size_MHz": 0.243, "highest_NQR_line_MHz": 0.048}, "P": {"Vzz_1e21_V_per_m2": -0.48, "asymmetry": 0.03}, "S1": {"Vzz_1e21_V_per_m2": 18.8, "asymmetry": 0.09, "Vzz_axis": "towards a neighbouring P", "isotope": "33S", "quadrupole_coupling_size_MHz": 31.6, "highest_NQR_line_MHz": 15.8}, "S2": {"Vzz_1e21_V_per_m2": 18.9, "asymmetry": 0.11, "Vzz_axis": "towards a neighbouring P", "isotope": "33S", "quadrupole_coupling_size_MHz": 31.7, "highest_NQR_line_MHz": 15.9}}}, "ground_state": {"method": "r²SCAN+rVV10", "program": "dft", "energy_above_hull_meV_per_atom": 78, "magnetic_order": "none"}, "notes_on_the_results": {"notes": ["By Löwdin's projections, S1's p orbital along the axis of Vzz holds 1.18 electrons, and the two across it 1.73 each on average; S2's p orbital along the axis of Vzz holds 1.17 electrons, and the two across it 1.73 each on average. These counts move charge from anions to cations, so they compare only between sites with like neighbours, and to about 0.03 electron. In our tests such counts followed large changes of a gradient, but not always those of about 10%.", "Where the asymmetry is near 1, Vzz's sign and axis say little.", "The remaining notes are on the crystal's structure and ground state.", "The crystal lies 78 meV per atom above another structure of this formula, one from the Materials Project in space group P2_1/c."]}, "run_times": {"this_property": ["r²SCAN+rVV10 single point with electric field gradients (10 atoms, 180 k-points): 6 s on 16 vCPUs (AMD EPYC).", "r²SCAN+rVV10 single point (10 atoms, 180 k-points): 9 s on 16 vCPUs (AMD EPYC).", "Together these used 4.0 vCPU-minutes."]}}